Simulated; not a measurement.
{"formula": "Cs2SnBr4Cl2", "space_group": "C2/m", "property": "refractive index and optical absorption", "method": {"name": "r²SCAN+rVV10 by independent particles, moved to HSE06's gap, without excitons, local fields, phonons or spin–orbit coupling", "program": "dft", "known_error": "In our tests on 54 crystals with direct gaps over 1.2 eV, it missed the refractive index measured below the gap by 3% on average, while Abbe numbers were about a quarter too high, and absorption near the edge was often only half the measured."}, "notes": ["The onsets share the error of HSE06's gap. In our tests on 31 oxides and halides of Zn, Cd, Ga, In, Ge, Sn or Sb, HSE06's gap was nearly always narrower than the measured one, by 0.55 eV on average.", "The remaining notes are on the crystal's structure and ground state.", "The gap of a halide in r²SCAN+rVV10 is typically 25 to 35% too narrow, by our tests."], "values": {"refractive_index_at_long_wavelengths": 1.85, "electronic_permittivity": 3.43, "refractive_index_at_589_nm": 1.91, "refractive_index_at_589_nm_by_polarisation": {"at 35° from c": 1.86, "at 34° from a": 1.91, "along b": 1.95}, "birefringence_at_long_wavelengths": 0.071, "birefringence_at_589_nm": 0.096, "abbe_number": 18, "onset_of_direct_absorption_at_1_per_μm_eV": 3.13, "onset_above_band_gap_eV": 0.36, "onset_of_direct_absorption_at_10_per_μm_eV": 3.85, "direct_absorption_at_589_nm_per_μm": 0, "efficiency_of_an_ideal_solar_cell_0.5_μm_thick_by_direct_absorption_percent": 3.0}, "structure": {"cell": {"a": 12.848, "b": 7.478, "c": 6.229, "beta": 89.28}, "sites": [["Cs", "4i", 0.3309, 0, 0.2573], ["Sn", "2a", 0, 0, 0], ["Br", "8j", 0.0838, 0.2497, 0.2353], ["Cl", "4i", 0.1591, 0, 0.7744]], "relaxed_in": "r²SCAN+rVV10", "starting_structure": "a calculated one from the Alexandria database"}, "ground_state": {"method": "r²SCAN+rVV10", "program": "dft", "energy_above_hull_meV_per_atom": 35, "magnetic_order": "none"}, "notes_on_the_results": {"notes": ["Every transition is moved up by 0.69 eV, which makes the least direct gap 2.78 eV, as in HSE06. That is also its band gap, to within 0.02 eV.", "The transition across r²SCAN+rVV10's least direct gap, at Γ, is forbidden or nearly so: its Kane energy 2|p|²/m is under 0.01 eV. The first transition at that point whose mean Kane energy is 1 eV or more lies 0.35 eV higher.", "Direct absorption that is under 1 per μm, but can still matter in a thick piece, begins at the least direct gap of 2.78 eV.", "Some polarisation reaches 1 per μm at 3.12 eV, and at 3.30 eV all of them do, a spread of 0.19 eV. The first polarisation lies along b and the last at 27° from a, 90° apart.", "Up to 10 eV, the mean ε₂, smoothed by 0.1 eV, has peaks of 0.98 at 3.9 eV, 4.5 at 6.5 eV and 4.9 at 8.8 eV.", "Sunlight (AM1.5G) offers 3.4 mA/cm² above the band gap of 2.77 eV, of which a film 500 nm thick on a mirror, with no reflection at its front, absorbs 1.3. With only the radiative loss of a perfect absorber with that gap, a film's efficiency would be 3.0%."]}, "run_times": {"this_property": ["HSE06 single point with band energies (9 atoms, 36 k-points, bands at 5 k-points): 10 s on 16 vCPUs (AMD EPYC).", "r²SCAN+rVV10 single point with independent-particle optics (9 atoms, 50 k-points, 89 bands, k·p interpolation between the k-points): 60 s on 4 vCPUs (Intel Xeon).", "r²SCAN+rVV10 single point with independent-particle optics (9 atoms, 50 k-points, 1 k-point for the optics, 19 empty bands): 31 s on 4 vCPUs (Intel Xeon).", "Together these used 8.7 vCPU-minutes."]}}